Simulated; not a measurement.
{"formula": "K2FeSnCl6", "space_group": "P-1", "property": "relaxed structure and formation energy", "method": {"name": "r²SCAN+U+rVV10 (U = 2.5 eV on Fe)", "program": "dft", "known_error": "On oxides and halides with a U in our tests, it missed measured formation enthalpies by 0.03 eV per atom and volumes by 2% on average. Its competing phases and elements may have used any of our builds. Put on one zero, their energies agreed within 0.13 meV per atom in nine of ten, but about one magnetic run in fifty ended in another state."}, "notes": ["A learned potential took the relaxation's first steps, and DFT finished it. No distortion of lower symmetry was looked for, except any that an order of spins or orbitals brings, so the crystal may be unstable against one.", "The values with spin–orbit coupling rest on a further run, with no atom moved and the spins started along c. All the others leave it out.", "The hull is built from a list of measured and predicted phases of these elements, in the same method. Most of those were relaxed by a learned potential and then loosely by DFT, which in a few left the potential's cell as it was.", "The energies of the metals with a U, and of O₂, F₂ and Cl₂, each have a shift that is fitted to measured formation enthalpies.", "A label such as Cl1 counts that element's sites, in the structure's order.", "The formation energy is relative to bcc K, Fe's fitted energy, grey Sn and Cl₂'s fitted energy.", "Our list of phases has no other structure of this formula, so none was compared.", "Its gap is called direct or indirect in the zone of the magnetic cell, which is twice as large as the crystal's primitive cell and folds its bands.", "In our tests on five chlorides and bromides, the gap in r²SCAN with a U was up to 1.5 eV too narrow.", "r²SCAN+U+rVV10 can choose the wrong magnetic order, or give one to a crystal that really has none."], "caution": "Some of these results are doubtful; see the notes after them.", "values": {"formation_energy_eV_per_atom": -1.591, "energy_above_hull_meV_per_atom": 46, "band_gap_eV": 2.75, "gap_is_direct": false, "least_direct_gap_eV": 2.83, "density_g_per_cm3": 2.86, "volume_Å3_per_atom": 26.98, "magnetic_order": "antiferromagnetic", "kind_of_order_is_decided_in_this_method": true, "net_moment_μB_per_formula_unit": 0.0, "formation_energy_with_spin_orbit_eV_per_atom": -1.587, "band_gap_with_spin_orbit_eV": 2.73, "dimensions_of_bonding": 3, "is_polar": false, "nearest_neighbours_Å": {"Fe–Cl": 2.43, "Sn–Cl": 2.79, "K–Cl": 3.14}, "neighbours": {"K": "7 Cl at 3.14 to 3.59 Å [1 more Cl at 3.97 Å]", "Fe": "6 Cl (2 at 2.43, 2 at 2.51 and 2 at 2.52 Å) [FeCl₆ octahedron]", "Sn": "6 Cl (4 at 2.79 and 2 at 2.81 Å) [SnCl₆ octahedron, angles 85 to 95°]", "Cl1": "1 Fe at 2.52 Å, 1 Sn at 2.79 Å (Fe–Cl–Sn 165°) and 3 K (1 at 3.17, 1 at 3.41 and 1 at 3.59 Å)", "Cl2": "1 Fe at 2.51 Å, 1 Sn at 2.79 Å (Fe–Cl–Sn 150°) and 2 K at 3.14 and 3.35 Å", "Cl3": "1 Fe at 2.43 Å, 1 Sn at 2.81 Å and 2 K at 3.14 and 3.27 Å"}, "lowest_mixture_of_other_formulas": [{"formula": "KFeCl3", "space_group": "Pnma", "share_of_atoms": 0.5, "formation_energy_eV_per_atom": -1.671, "structure_is_from": "the Materials Project"}, {"formula": "KSn2Cl5", "space_group": "I4/mcm", "share_of_atoms": 0.267, "formation_energy_eV_per_atom": -1.444, "structure_is_from": "the Materials Project"}, {"formula": "K2SnCl4", "space_group": "Cc", "share_of_atoms": 0.233, "formation_energy_eV_per_atom": -1.784, "structure_is_by_analogy": true}], "energy_above_that_mixture_meV_per_atom": 46}, "structure": {"cell": {"a": 6.982, "b": 7.32, "c": 7.346, "alpha": 119.79, "beta": 88.86, "gamma": 119.76}, "sites": [["K", "2i", 0.2587, 0.5004, 0.7699], ["Fe", "1a", 0, 0, 0], ["Sn", "1f", 0.5, 0, 0.5], ["Cl", "2i", 0.2423, 0.4759, 0.1898], ["Cl", "2i", 0.1895, 0.0431, 0.319], ["Cl", "2i", 0.2885, -0.0329, 0.8213]], "relaxed_in": "r²SCAN+U+rVV10 (U = 2.5 eV on Fe)", "before_relaxation": {"source": "a calculated one from the Alexandria database", "space_group": "P-1", "cell": {"a": 7.272, "b": 7.293, "c": 7.353, "alpha": 119.29, "beta": 90.41, "gamma": 119.21}, "sites": [["K", "2i", 0.2428, 0.5058, 0.7707], ["Fe", "1a", 0, 0, 0], ["Sn", "1f", 0.5, 0, 0.5], ["Cl", "2i", 0.195, 0.4694, 0.1921], ["Cl", "2i", 0.2095, 0.0694, 0.3224], ["Cl", "2i", 0.2948, 0.0061, 0.828]]}}, "notes_on_the_results": {"notes": ["Through its 6 Cl, Fe shares corners with 6 Sn. Through its 6 Cl, Sn shares corners with 6 Fe. That count leaves out K.", "Occupations of the d shells' natural orbitals, out of 1 for each spin, with U = 2.5 eV on Fe: Fe, majority 1.00 × 3, 0.99 × 2 and minority 0.99, 0.15, 0.09, 0.03 × 2.", "The electrons with a U may settle in several states, and this is the lowest that a search found in this cell."]}, "run_times": {"relaxation_and_ground_state": ["The learned potential PET-OMat, first guess at the structure, which DFT may not use (10 atoms): 10 s on 4 vCPUs (Intel Xeon).", "r²SCAN+U+rVV10 single point, 19 runs (spin-polarised): from 8 s (20 atoms, 12 k-points, light settings) to 2.5 min (20 atoms, 72 k-points) on 16 vCPUs, summing to 9.9 min.", "r²SCAN+U+rVV10 single point (10 atoms, 48 k-points, light settings): 18 s on 4 vCPUs (Intel Xeon).", "r²SCAN+U+rVV10 search for the lowest filling of the orbitals, 2 runs (spin-polarised, light settings): 3.8 min (20 atoms, 6 k-points) and 6.1 min (10 atoms, 12 k-points) on 4 vCPUs.", "r²SCAN+U+rVV10 relaxation (10 atoms, 48 k-points, spin-polarised, 15 steps): 88 s on 16 vCPUs (Intel Xeon).", "r²SCAN+U+rVV10 single point with band energies, 4 runs (20 atoms, spin-polarised): from 27 s (12 k-points, bands at 13 k-points) to 1.9 min (72 k-points, bands at 90 k-points) on 16 vCPUs (Intel Xeon), summing to 4.2 min.", "r²SCAN+U+rVV10+SOC single point with band energies (20 atoms, 12 k-points, bands at 13 k-points): 74 s on 16 vCPUs (Intel Xeon).", "Together these used 5.2 vCPU-hours."]}}